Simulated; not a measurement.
{"formula": "Li2CdI4", "space_group": "I-4", "property": "refractive index and optical absorption", "method": {"name": "r²SCAN with spin–orbit coupling, by independent particles, with the shift that would give HSE06's gap without the coupling, and without excitons, local fields or phonons", "program": "dft", "known_error": "In our tests it missed 15 measured gaps of compounds of Tl, Pb or Bi by 0.4 eV on average, mostly too low, and eight refractive indices were 4% too high."}, "notes": ["Each transition is smeared by 0.1 eV, which limits how well an onset is placed.", "The onsets share the error of HSE06's gap. In our tests on 31 oxides and halides of Zn, Cd, Ga, In, Ge, Sn or Sb, HSE06's gap was nearly always narrower than the measured one, by 0.55 eV on average.", "The remaining notes are on the crystal's structure and ground state.", "The gap of a halide in r²SCAN+rVV10 is typically 25 to 35% too narrow, by our tests.", "With spin–orbit coupling a gap in r²SCAN+rVV10 is usually too narrow, so it needn't be nearer the real one than the gap without."], "values": {"refractive_index_at_long_wavelengths": 1.94, "electronic_permittivity": 3.75, "refractive_index_at_589_nm": 2.0, "refractive_index_at_589_nm_by_polarisation": {"across c": 2.0, "along c": 2.01}, "birefringence_at_long_wavelengths": 0.008, "birefringence_at_589_nm": 0.009, "abbe_number": 19, "onset_of_direct_absorption_at_1_per_μm_eV": 3.68, "onset_above_band_gap_eV": 0.03, "onset_of_direct_absorption_at_10_per_μm_eV": 4.3, "direct_absorption_at_589_nm_per_μm": 0, "efficiency_of_an_ideal_solar_cell_0.5_μm_thick_by_direct_absorption_percent": 0.6}, "structure": {"cell": {"a": 6.277, "c": 12.663}, "sites": [["Li", "2a", 0, 0, 0], ["Li", "2c", 0, 0.5, 0.25], ["Cd", "2b", 0, 0, 0.5], ["I", "8g", 0.2365, 0.2555, 0.8683]], "relaxed_in": "r²SCAN+rVV10", "starting_structure": "a calculated one from the Open Quantum Materials Database"}, "ground_state": {"method": "r²SCAN+rVV10", "program": "dft", "energy_above_hull_meV_per_atom": 18, "magnetic_order": "none"}, "notes_on_the_results": {"notes": ["Every transition is moved up by 0.51 eV, which without the coupling would make the least direct gap 3.96 eV, as in HSE06. The coupling narrows r²SCAN's least direct gap by 0.32 eV, to 3.13 eV, which the shift makes 3.64 eV. It narrows r²SCAN's band gap by 0.32 eV, and the same change turns the 3.96 eV in HSE06 into 3.64 eV.", "The polarisations' onsets lie close together: their spread, from where one reaches 1 per μm to where all do, is 0.03 eV.", "Up to 11 eV, the mean ε₂, smoothed by 0.1 eV, has peaks of 3.0 at 5.3 eV, 6.7 at 7.2 eV and 6.8 at 8.3 eV.", "Without the coupling, by the same functional and shift, absorption would reach 1 per μm at 3.98 eV, which is 0.02 eV above its band gap of 3.96 eV; the index at 589 nm would be 2.00; the Abbe number would be 20.3; a film's efficiency would be 0.0%."]}, "run_times": {"this_property": ["r²SCAN single point, 2 runs (7 atoms): 9 s (144 k-points) and 12 s (36 k-points) on 4 vCPUs.", "r²SCAN single point with band energies, 2 runs (7 atoms, 36 k-points): 12 s (bands at 49 k-points) and 13 s (bands at 13 k-points) on 4 vCPUs.", "HSE06 single point with band energies (7 atoms, 3×3×3 k-mesh, bands at 6 k-points): 25 s on 16 vCPUs (Intel Xeon).", "r²SCAN+SOC single point with band energies (7 atoms, 36 k-points, with a search for the band edges over many further k-points): 8 s on 16 vCPUs (Intel Xeon).", "r²SCAN+SOC single point with independent-particle optics (7 atoms, 4×4×4 k-mesh, 16×16×16 k-mesh for the optics, 180 bands): 8.3 min on 16 vCPUs (Intel Xeon).", "r²SCAN single point with independent-particle optics (7 atoms, 4×4×4 k-mesh, 16×16×16 k-mesh for the optics, 90 bands): 2.0 min on 16 vCPUs (Intel Xeon).", "r²SCAN single point with independent-particle optics (7 atoms, 75 k-points, 90 bands, k·p interpolation between the k-points): 49 s on 4 vCPUs (Intel Xeon).", "Together these used 3.0 vCPU-hours."]}}